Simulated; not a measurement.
{"formula": "La4RuPt", "space_group": "C2/c", "property": "Mössbauer parameters", "of": {"nucleus": "99Ru"}, "method": {"name": "r²SCAN", "program": "dft", "known_error": "In our tests its isomer shifts missed 11 measured ones by 0.06 mm/s on average, of a range of 1.9."}, "notes": ["The parameters are for atoms at rest. Velocities are for the γ ray of 89.4 keV. The coupling is eQVzz, for the excited level's tabulated quadrupole moment Q of +231 mb (Stone, IAEA, INDC(NDS)-0833, 2021).", "The isomer shift is against Ru metal, from the density at the nucleus by a straight line that is fitted to the measured shifts of 11 sites. Four of those are complex ions, which we calculated in salts of our own choice. We haven't compared this nucleus's calculated couplings with measured ones.", "Spin–orbit coupling is left out, which can move the gradients at and beside Pt. In our tests it moved some heavy elements' by next to nothing, and Bi's in Bi₂Se₃ by over half."], "structure": {"cell": {"a": 15.73, "b": 7.173, "c": 7.201, "beta": 115.11}, "sites": [["La", "8f", 0.121, 0.0455, 0.0515], ["La", "8f", 0.1288, 0.4544, 0.6517], ["Ru", "4c", 0.25, 0.25, 0], ["Pt", "4e", 0, 0.2607, 0.25]], "relaxed_in": "r²SCAN", "starting_structure": "a calculated one from the Alexandria database"}, "values": {"sites": {"Ru": {"isomer_shift_mm_per_s": 0.24, "quadrupole_coupling_mm_per_s": -1.43, "Vzz_1e21_V_per_m2": -18.5, "asymmetry": 0.55, "Vzz_axis": "at 87° to its shortest bond (to La)"}}}, "ground_state": {"method": "r²SCAN", "program": "dft", "energy_above_hull_meV_per_atom": 38, "magnetic_order": "none"}, "notes_on_the_results": {"notes": ["By Löwdin's projections, Ru's d orbitals hold 7.49 electrons, and dxy + dx²−y² − (dxz + dyz)/2 − dz² is −0.06, with z along the axis of Vzz. These counts move charge from anions to cations, so they compare only between sites with like neighbours, and to about 0.03 electron. A positive imbalance makes Vzz more positive, but uneven p orbitals, which aren't counted, often outweigh it."]}, "run_times": {"this_property": ["r²SCAN single point with electric field gradients, 2 runs (12 atoms): 9 s (245 k-points) and 40 s (567 k-points) on 16 vCPUs.", "r²SCAN single point (12 atoms, 245 k-points): 15 s on 16 vCPUs (AMD EPYC).", "Together these used 17 vCPU-minutes."]}}